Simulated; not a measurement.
{"formula": "Ir7Si", "space_group": "Fm-3m", "property": "orbital make-up of the electronic states", "method": {"name": "r²SCAN, with Löwdin's projections of the states", "program": "our DFT code", "known_error": "In our tests on 61 crystals, our DFT code and VASP agreed within 0.05 eV on a centre and 1 point on a share nine times in ten, but another choice of orbitals often changes a share by 10 to 60% of itself, and typically moves a centre by 0.1 eV, or by 0.3 for an early metal's d and 0.7 for a metal's p."}, "notes": ["Our DFT code projects the states on free atoms' orbitals, made orthogonal by Löwdin's method, and our own script averages over energy, so counts and shares are approximate.", "A shell's centre is the mean energy of the middle 80% of its filled states, over all its element's atoms, and its marks are the means around their 10% and 90% points. Its count includes its share of the bonds, so a formally empty shell has one too.", "Energies are from the Fermi level, and states are counted down to −12 eV, or −17 for Si 3p. A shell may have gaps between its marks, so its centre is a mean and needn't be a level. Weight in a distant band can pull a mark far out, and the centre too.", "Densities of states are of both spins, and are converged to about 5%, except beside narrow peaks and in dips. Those at the Fermi level are averaged over about 0.1 eV, so beside a steep edge they take in its tail.", "The rest of the states lies in shells that aren't named, such as most elements' outer s, or in no orbital, as between the atoms. Most metals' empty p shells aren't projected on, so their neighbours' counts and shares take in part of that weight.", "These states are calculated without spin–orbit coupling, which would split Ir 5d."], "structure": {"cell": {"a": 7.65}, "sites": [["Ir", "4a", 0, 0, 0], ["Ir", "24d", 0, 0.25, 0.25], ["Si", "4b", 0.5, 0.5, 0.5]], "relaxed_in": "r²SCAN", "starting_structure": "a calculated one from the Alexandria database"}, "values": {"filled_shells": {"Ir 5d": {"electrons_per_atom": 7.9, "centre_eV": -3.82, "lower_mark_eV": -6.9, "upper_mark_eV": -0.9}, "Si 3p": {"electrons_per_atom": 2.7, "centre_eV": -5.74, "lower_mark_eV": -8.3, "upper_mark_eV": -2.9}}, "states_at_the_fermi_level_per_eV_per_atom": 0.54, "mean_states_per_eV_per_atom_in_ranges_from_the_fermi_level": {"−1.5 to 0 eV": 0.9, "−0.3 to 0 eV": 0.59, "0 to 0.3 eV": 0.79, "0 to 1.5 eV": 0.74}, "shares_at_the_fermi_level_percent": {"Ir 5d": 92, "Si 3p": 1, "the rest": 7}, "states_at_the_fermi_level_per_eV_per_atom_of_its_element": {"Ir 5d": 0.57, "Si 3p": 0.038}}, "ground_state": {"method": "r²SCAN", "program": "our DFT code", "energy_above_hull_meV_per_atom": 109, "magnetic_order": "none"}, "notes_on_the_results": {"notes": ["Within 1.5 eV of the Fermi level the density of states, per eV and atom and averaged over about 0.1 eV, is highest (1.32) at the lower end of that range. Within 1.5 eV of the Fermi level it is lowest (0.54) at the Fermi level."]}, "run_times": {"this_property": ["Our DFT code, r²SCAN single point with density of states (8 atoms, 8×8×8 k-mesh, 15×15×15 k-mesh for the density of states): 21 s on 4 vCPUs (AMD EPYC)."]}}